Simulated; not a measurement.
{"material": "amorphous In₅₈Sn₄₂ oxide", "family": "amorphous oxide semiconductors", "design": {"base": "Sn", "second": "In", "second_percent": 58, "third": null, "third_percent": 0, "fourth": null, "fourth_percent": 0}, "nominal_atomic_percent": {"In": 21.4, "O": 63.1, "Sn": 15.5}, "method": "One cell of this glass, which learned potentials quenched from the melt and DFT then relaxed. One cell's values scatter about the glass's. Springs kept the hot anions from pairing. So fast a quench leaves more disorder than a real glass has, and the composition may really crystallise or unmix. VASP then calculated the cells in r²SCAN+rVV10 at one k-point, without spin. A cell counts as relaxed if no force is over 0.15 eV/Å. A learned potential proposes how the ions follow a strain or a field, and directions in which it slides are pinned. That can leave one cell's modulus a fifth too high. The moduli are Voigt's averages, an upper bound. Neighbours are counted within 1.32 times the cation's usual distance to its three nearest anions, and their means are over the cations. The mean bond length averages each kind of bond's median. The formation energy is from the elements' crystals and molecules, whose runs had their own cutoff and k-meshes, with no correction. The electrons' responses are plain r²SCAN's. The spectrum is of independent electrons on a finer mesh, with the empty bands raised by HSE06's shift. Tauc's line is fitted where α is 30,000 to 200,000 per cm, and no gap is given where it ends well below the cells' lowest transitions. The index is at 633 nm, from ε∞ in a finite field, with that spectrum's dispersion.", "check_against_measurements": {"summary": "Against measurements on dense films and bulk glasses of oxides and oxynitrides, this method's mean error, and its root-mean-square error in a change, were: density 1% low and 5% (45 cases); Young's modulus 18% low and 21% (29 cases); index 1% high and 3% (34 cases); dielectric constant κ 3% low and 37% (76 cases); Tauc gap 13% low and 23% (31 cases, and 1 with no value). Over amorphous materials of all sorts, they were 1% high and 2% for 50 bond lengths, and 1% high and 13% for 53 coordination numbers. No formation energy or thermal conductivity was compared.", "properties": {"density": {"bar": "met", "least_change_taken_as_resolved": "12%"}, "Young's modulus": {"bar": "missed, with an error in a change of 21% (23% among films), against a bar of 11% and 64% for predicting no change", "least_change_taken_as_resolved": "26%"}, "refractive index": {"bar": "missed, with an error in a change of 4.1% among films, against a bar of 3.5% and 19% for predicting no change", "least_change_taken_as_resolved": "7%"}, "dielectric constant κ": {"bar": "missed, with an error in a change of 37% (45% among films), against a bar of 15% and 90% for predicting no change", "least_change_taken_as_resolved": "57%"}, "mean bond length": {"bar": "missed, with an error in a change of 2.7% among films, against a bar of 2% and 22% for predicting no change", "least_change_taken_as_resolved": "4%"}, "mean coordination number": {"bar": "missed, with an error in a change of 13% (15% among films), against a bar of 10% and 69% for predicting no change", "least_change_taken_as_resolved": "17%"}}}, "atoms_in_the_cell": {"In": 22, "O": 65, "Sn": 16}, "density_g_per_cm3": 6.798, "youngs_modulus_gpa": 120.328, "mean_coordination": 5.789, "mean_bond_length_angstrom": 2.113, "formation_energy_ev_per_atom": -1.766, "bulk_modulus_gpa": 119.459, "shear_modulus_gpa": 45.164, "failures": [], "structure_from_the_learned_potential": {"cubic_cell_side_angstrom": 11.043, "positions_angstrom": {"In": [[4.894, 6.344, 9.872], [0.252, 6.857, 7.203], [8.492, 9.788, 0.878], [10.271, 5.214, 10.507], [6.665, 3.167, 3.418], [3.372, 3.589, 4.589], [3.409, 10.44, 3.758], [5.407, 0.587, 1.564], [8.763, 5.246, 4.976], [5.928, 10.924, 5.676], [7.559, 5.325, 8.22], [10.615, 10.953, 6.709], [2.115, 3.56, 10.419], [8.168, 0.617, 8.673], [6.0, 2.986, 6.872], [0.444, 9.249, 3.501], [2.731, 1.382, 7.159], [7.699, 6.332, 1.163], [6.884, 3.031, 10.765], [2.979, 9.306, 6.924], [5.91, 7.106, 6.309], [10.473, 1.436, 10.904]], "O": [[0.966, 2.456, 6.553], [5.76, 6.358, 2.066], [9.76, 6.81, 5.841], [8.391, 1.546, 10.501], [10.58, 4.45, 3.871], [7.272, 6.637, 9.881], [3.648, 10.468, 0.999], [3.877, 3.272, 6.644], [7.276, 8.333, 1.769], [9.834, 6.074, 1.663], [0.574, 4.431, 1.009], [1.463, 10.718, 7.298], [1.571, 1.218, 0.258], [4.723, 7.214, 4.67], [2.398, 8.901, 4.897], [5.212, 0.594, 10.4], [4.884, 4.23, 3.459], [2.3, 7.335, 7.346], [5.556, 4.709, 0.0], [5.486, 10.04, 3.716], [8.652, 2.41, 3.401], [7.918, 10.436, 5.067], [3.21, 4.911, 9.324], [9.562, 3.59, 6.15], [1.188, 8.412, 1.386], [2.641, 5.619, 2.685], [2.753, 1.983, 9.142], [6.092, 2.545, 1.538], [10.315, 0.882, 4.829], [2.726, 5.423, 5.421], [3.845, 1.325, 2.909], [9.937, 1.444, 8.021], [0.974, 4.945, 7.594], [10.516, 8.123, 8.638], [9.583, 5.086, 8.55], [3.466, 6.525, 0.397], [8.861, 9.859, 7.537], [6.906, 3.385, 8.666], [3.122, 3.299, 1.159], [10.567, 9.259, 5.434], [3.698, 10.649, 8.45], [0.085, 3.216, 9.798], [6.328, 0.621, 7.697], [0.804, 7.161, 3.629], [4.966, 6.0, 7.775], [9.755, 9.99, 2.609], [5.328, 9.094, 7.06], [7.952, 4.856, 3.08], [2.075, 9.423, 10.158], [7.39, 9.835, 9.777], [6.974, 4.948, 6.202], [1.681, 2.687, 3.92], [7.748, 7.472, 7.394], [10.741, 2.11, 1.866], [4.776, 8.494, 10.121], [7.442, 0.167, 1.983], [8.549, 4.271, 0.415], [3.757, 8.338, 2.597], [7.308, 7.63, 4.702], [0.704, 6.663, 10.654], [9.28, 8.042, 10.933], [3.806, 0.174, 5.77], [6.245, 1.973, 5.113], [10.205, 10.423, 10.636], [1.519, 10.973, 3.074]], "Sn": [[2.796, 7.045, 4.144], [3.259, 8.514, 0.614], [8.496, 8.278, 9.07], [0.236, 8.66, 10.52], [10.924, 2.752, 4.851], [10.66, 3.395, 7.832], [3.001, 5.323, 7.419], [1.936, 1.726, 2.173], [8.71, 8.621, 5.783], [8.774, 0.411, 3.531], [3.056, 0.308, 10.245], [0.871, 6.329, 1.737], [4.314, 4.961, 1.622], [9.698, 3.931, 2.146], [5.516, 10.068, 8.981], [5.849, 8.08, 3.171]]}}, "structure_relaxed_by_dft": {"cubic_cell_side_angstrom": 11.011, "positions_angstrom": {"In": [[4.867, 6.309, 9.811], [0.273, 6.837, 7.174], [8.472, 9.787, 0.874], [10.212, 5.223, 10.48], [6.652, 3.273, 3.391], [3.688, 3.029, 4.562], [3.371, 10.354, 3.698], [5.421, 0.574, 1.627], [8.774, 5.247, 4.974], [5.875, 10.908, 5.619], [7.526, 5.319, 8.189], [10.594, 10.964, 6.679], [2.108, 3.607, 10.385], [8.136, 0.627, 8.654], [5.998, 2.932, 6.912], [0.448, 9.195, 3.491], [2.712, 1.332, 7.214], [7.676, 6.348, 1.145], [6.843, 3.002, 10.75], [2.97, 9.26, 6.875], [5.891, 7.067, 6.268], [10.442, 1.44, 10.867]], "O": [[0.971, 2.4, 6.591], [5.746, 6.333, 2.042], [9.719, 6.832, 5.845], [8.359, 1.522, 10.496], [10.563, 4.47, 3.858], [7.258, 6.62, 9.861], [3.654, 10.462, 1.052], [3.882, 3.17, 6.709], [7.216, 8.353, 1.726], [9.789, 6.096, 1.648], [0.527, 4.401, 1.04], [1.443, 10.631, 7.33], [1.533, 1.165, 0.292], [4.687, 7.234, 4.657], [2.376, 8.835, 4.859], [5.222, 0.586, 10.382], [4.842, 4.262, 3.451], [2.342, 7.25, 7.191], [5.493, 4.66, 10.983], [5.47, 10.063, 3.642], [8.579, 2.452, 3.429], [7.888, 10.495, 5.057], [3.17, 4.919, 9.237], [9.564, 3.585, 6.129], [1.178, 8.392, 1.406], [2.619, 5.676, 2.612], [2.76, 1.99, 9.179], [6.039, 2.543, 1.557], [10.32, 0.948, 4.81], [2.847, 5.202, 5.324], [3.808, 1.369, 2.982], [9.904, 1.456, 8.028], [0.973, 4.91, 7.502], [10.511, 8.097, 8.617], [9.555, 5.093, 8.515], [3.462, 6.503, 0.351], [8.841, 9.844, 7.519], [6.95, 3.358, 8.661], [3.077, 3.275, 1.159], [10.513, 9.285, 5.39], [3.678, 10.628, 8.437], [0.084, 3.225, 9.783], [6.311, 0.676, 7.623], [0.763, 7.098, 3.669], [4.996, 5.925, 7.732], [9.728, 9.956, 2.607], [5.312, 9.086, 7.021], [7.947, 4.921, 3.074], [2.086, 9.401, 10.157], [7.367, 9.811, 9.731], [6.976, 4.901, 6.165], [1.731, 2.752, 3.912], [7.697, 7.473, 7.37], [10.66, 2.075, 1.9], [4.773, 8.473, 10.085], [7.466, 0.217, 1.982], [8.506, 4.251, 0.425], [3.762, 8.323, 2.57], [7.27, 7.673, 4.669], [0.715, 6.635, 10.63], [9.255, 8.022, 10.904], [3.749, 0.187, 5.718], [5.929, 2.069, 5.029], [10.18, 10.395, 10.594], [1.494, 10.954, 3.07]], "Sn": [[2.751, 6.9, 4.222], [3.265, 8.483, 0.613], [8.487, 8.258, 9.034], [0.241, 8.636, 10.507], [10.99, 2.806, 4.865], [10.624, 3.394, 7.826], [3.022, 5.194, 7.299], [1.871, 1.749, 2.183], [8.669, 8.643, 5.763], [8.803, 0.46, 3.512], [3.067, 0.322, 10.266], [0.845, 6.309, 1.76], [4.277, 4.945, 1.619], [9.656, 3.924, 2.151], [5.497, 10.039, 8.946], [5.806, 8.064, 3.134]]}}, "run_times": ["melt and quench on the learned potential PET-MAD-S 1.6 (with VASP's single points, to correct its pressure), 6 runs (100 to 103 atoms): 2,515 to 6,695 s each on 16 vCPUs (AMD EPYC, Intel Xeon).", "r²SCAN+rVV10 relaxation in VASP, 6 runs (100 to 103 atoms): 487 to 5,392 s each on 16 vCPUs (AMD EPYC, Intel Xeon).", "r²SCAN response to a field in VASP, 4 runs (103 atoms): 1,199 to 3,203 s each on 16 vCPUs (AMD EPYC, Intel Xeon).", "r²SCAN+rVV10 force constants in VASP, 4 runs (103 atoms): 795 to 1,515 s each on 16 vCPUs (AMD EPYC, Intel Xeon).", "r²SCAN+rVV10 elastic constants in VASP, 6 runs (100 to 103 atoms): 1,418 to 2,544 s each on 16 vCPUs (AMD EPYC, Intel Xeon).", "HSE06 levels in VASP, 4 runs (103 atoms): 260 to 486 s each on 16 vCPUs (AMD EPYC, Intel Xeon).", "r²SCAN optical spectrum in VASP, 4 runs (103 atoms): 1,121 to 2,315 s each on 16 vCPUs (AMD EPYC, Intel Xeon)."]}